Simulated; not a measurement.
{"formula": "CuAsSe", "space_group": "Pbcn", "property": "phonon spectrum", "method": {"name": "harmonic phonons by finite displacements in r²SCAN", "program": "The DFT code for the forces and phonopy 4.13 for the interpolation, with our own scripts for the force constants and sums", "known_error": "In our tests on crystals that r²SCAN makes metals without moments, the entropy at 298 K was typically 2% from the measured one and at worst 13% too low (13 crystals), the highest optical frequency at Γ, without any longitudinal shift, typically 4% and at worst 14% (14), and the zone's boundary wasn't tested."}, "notes": ["The force constants are from frozen waves at 8 distinct wavevectors, on a superlattice that is at least 13 Å across.", "The electrons are smeared by 0.15 eV, which weakens any anomaly that comes from the Fermi surface.", "The sums over the modes are given whether or not the crystal survives to each temperature, and leave out anharmonicity, thermal expansion and the electrons' part.", "The k-points can move a metal's low modes far: in our tests a denser mesh raised one by half in one metal, and made a large imaginary one real in another.", "An instability that the Fermi surface causes between the calculated wavevectors could be missed, as could a weak one to a uniform strain.", "The Debye temperature is that of a Debye spectrum with the same mean frequency, and can lie far from the usual one, which rests on the sound waves.", "The dispersion's lines are in the reciprocal axes of the conventional cell, and run from Γ up to the wave that doubles the primitive cell. A point with * is interpolated, which is least sure for the lowest branches, and can make a real mode imaginary. Only the lowest and the highest modes are listed, and … stands for the rest.", "Wavevectors q are in the reciprocal axes of the conventional cell.", "The remaining notes are on the crystal's structure and ground state.", "r²SCAN puts Cu's and Ag's filled d levels too high, so such a compound's gap is typically 0.6 to 1.1 eV too narrow, and can close."], "caution": "Some of these results are doubtful; see the notes after them.", "values": {"has_imaginary_modes": null, "highest_frequency_cm-1": 280, "optical_frequencies_at_gamma_cm-1": [27, 31, 32, 33, 42, 44, 48, 50, 50, 50, 50, 52, 54, 54, 54, 57, 58, 58, 59, 60, 60, 60, 61, 62, 64, 65, 66, 66, 66, 68, 68, 68, 68, 69, 70, 73, 74, 74, 74, 75, 75, 77, 77, 77, 81, 81, 81, 81, 82, 83, 85, 87, 87, 87, 88, 90, 93, 95, 95, 96, 96, 96, 99, 100, 100, 100, 102, 102, 102, 105, 105, 106, 107, 117, 120, 122, 124, 124, 133, 134, 137, 139, 140, 140, 143, 145, 145, 146, 148, 149, 150, 150, 150, 152, 152, 153, 153, 153, 155, 155, 158, 159, 161, 162, 164, 165, 168, 171, 173, 173, 174, 177, 177, 179, 179, 181, 181, 181, 183, 184, 184, 185, 186, 186, 186, 187, 188, 188, 188, 188, 189, 191, 192, 192, 193, 193, 193, 194, 194, 194, 194, 194, 195, 195, 195, 196, 196, 196, 196, 197, 198, 199, 199, 200, 200, 201, 201, 202, 202, 202, 203, 203, 204, 204, 205, 211, 211, 212, 212, 218, 218, 219, 219, 221, 221, 222, 222, 222, 224, 225, 225, 226, 228, 230, 230, 232, 234, 236, 238, 239, 241, 241, 242, 243, 243, 243, 243, 245, 245, 246, 246, 247, 249, 251, 253, 255, 260, 263, 263, 265, 270, 270, 275], "frequencies_at_zone_boundary_cm-1": {"q = (0, 0, 1/2)": [15, 15, 18, 18, 37, 37, 40, 40, 44, 44, 45, 45, 49, 49, 52, 52, 53, 53, 57, 57, 57, 57, 60, 60, 61, 61, 64, 64, 65, 65, 66, 66, 67, 67, 67, 67, 70, 70, 72, 72, 75, 75, 76, 76, 77, 77, 78, 78, 80, 80, 80, 80, 84, 84, 85, 85, 92, 92, 94, 94, 95, 95, 97, 97, 100, 100, 100, 100, 102, 102, 103, 103, 105, 105, 110, 110, 113, 113, 117, 117, 130, 130, 132, 132, 143, 143, 145, 145, 147, 147, 149, 149, 149, 149, 151, 151, 151, 151, 152, 152, 152, 152, 154, 154, 159, 159, 163, 163, 169, 169, 171, 171, 175, 175, 177, 177, 180, 180, 181, 181, 183, 183, 184, 184, 184, 184, 186, 186, 187, 187, 188, 188, 190, 190, 192, 192, 193, 193, 193, 193, 194, 194, 195, 195, 195, 195, 195, 195, 196, 196, 197, 197, 198, 198, 199, 199, 200, 200, 201, 201, 202, 202, 202, 202, 204, 204, 205, 205, 211, 211, 212, 212, 218, 218, 219, 219, 221, 221, 222, 222, 223, 223, 225, 225, 227, 227, 230, 230, 233, 233, 237, 237, 241, 241, 241, 241, 243, 243, 244, 244, 244, 244, 246, 246, 248, 248, 252, 252, 257, 257, 262, 262, 268, 268, 273, 273], "q = (1/2, 0, 0)": [28, 28, 32, 32, 43, 43, 43, 43, 49, 49, 53, 53, 54, 54, 56, 56, 57, 57, 58, 58, 58, 58, 59, 59, 62, 62, 63, 63, 63, 63, 64, 64, 73, 73, 74, 74, 74, 74, 76, 76, 78, 78, 80, 80, 82, 82, 82, 82, 83, 83, 85, 85, 87, 87, 88, 88, 88, 88, 89, 89, 91, 91, 92, 92, 92, 92, 94, 94, 96, 96, 98, 98, 100, 100, 101, 101, 102, 102, 130, 130, 132, 132, 133, 133, 140, 140, 143, 143, 143, 143, 146, 146, 149, 149, 150, 150, 150, 150, 150, 150, 154, 154, 158, 158, 159, 159, 162, 162, 165, 165, 173, 173, 175, 175, 177, 177, 180, 180, 181, 181, 183, 183, 184, 184, 185, 185, 186, 186, 187, 187, 187, 187, 188, 188, 190, 190, 193, 193, 193, 193, 194, 194, 194, 194, 195, 195, 196, 196, 196, 196, 197, 197, 197, 197, 199, 199, 201, 201, 201, 201, 202, 202, 203, 203, 204, 204, 205, 205, 211, 211, 211, 211, 218, 218, 219, 219, 221, 221, 221, 221, 223, 223, 225, 225, 228, 228, 232, 232, 232, 232, 234, 234, 241, 241, 242, 242, 243, 243, 244, 244, 244, 244, 245, 245, 249, 249, 251, 251, 259, 259, 261, 261, 267, 267, 272, 272], "q = (1/2, 0, 1/2)": [34, 34, 34, 34, 38, 38, 38, 38, 49, 49, 49, 49, 56, 56, 56, 56, 57, 57, 57, 57, 61, 61, 61, 61, 62, 62, 62, 62, 67, 67, 67, 67, 71, 71, 71, 71, 76, 76, 76, 76, 78, 78, 78, 78, 78, 78, 78, 78, 84, 84, 84, 84, 87, 87, 87, 87, 88, 88, 88, 88, 93, 93, 93, 93, 96, 96, 96, 96, 98, 98, 98, 98, 100, 100, 100, 100, 112, 112, 112, 112, 136, 136, 136, 136, 144, 144, 144, 144, 145, 145, 145, 145, 147, 147, 147, 147, 150, 150, 150, 150, 156, 156, 156, 156, 160, 160, 160, 160, 170, 170, 170, 170, 176, 176, 176, 176, 181, 181, 181, 181, 183, 183, 183, 183, 186, 186, 186, 186, 187, 187, 187, 187, 190, 190, 190, 190, 193, 193, 193, 193, 194, 194, 194, 194, 195, 195, 195, 195, 196, 196, 196, 196, 198, 198, 198, 198, 201, 201, 201, 201, 202, 202, 202, 202, 204, 204, 204, 204, 211, 211, 211, 211, 219, 219, 219, 219, 221, 221, 221, 221, 224, 224, 224, 224, 230, 230, 230, 230, 233, 233, 233, 233, 242, 242, 242, 242, 244, 244, 244, 244, 245, 245, 245, 245, 250, 250, 250, 250, 260, 260, 260, 260, 270, 270, 270, 270], "q = (0, 1/2, 0)": [41, 41, 44, 44, 49, 49, 52, 52, 53, 53, 54, 54, 55, 55, 56, 56, 59, 59, 60, 60, 61, 61, 62, 62, 64, 64, 64, 64, 66, 66, 66, 66, 67, 67, 68, 68, 69, 69, 69, 69, 69, 69, 71, 71, 71, 71, 75, 75, 77, 77, 78, 78, 80, 80, 84, 84, 86, 86, 87, 87, 88, 88, 90, 90, 92, 92, 98, 98, 100, 100, 102, 102, 103, 103, 116, 116, 116, 116, 128, 128, 131, 131, 136, 136, 138, 138, 139, 139, 140, 140, 143, 143, 145, 145, 149, 149, 150, 150, 151, 151, 153, 153, 154, 154, 158, 158, 166, 166, 166, 166, 169, 169, 174, 174, 177, 177, 181, 181, 181, 181, 183, 183, 185, 185, 185, 185, 187, 187, 188, 188, 189, 189, 190, 190, 191, 191, 191, 191, 192, 192, 192, 192, 194, 194, 194, 194, 195, 195, 195, 195, 196, 196, 198, 198, 198, 198, 201, 201, 202, 202, 203, 203, 205, 205, 206, 206, 208, 208, 211, 211, 213, 213, 219, 219, 219, 219, 221, 221, 221, 221, 223, 223, 227, 227, 228, 228, 233, 233, 236, 236, 237, 237, 238, 238, 239, 239, 241, 241, 244, 244, 245, 245, 247, 247, 252, 252, 252, 252, 260, 260, 265, 265, 276, 276, 280, 280], "q = (0, 1/2, 1/2)": [45, 45, 45, 45, 47, 47, 47, 47, 52, 52, 52, 52, 58, 58, 58, 58, 59, 59, 59, 59, 62, 62, 62, 62, 64, 64, 64, 64, 66, 66, 66, 66, 66, 66, 66, 66, 70, 70, 70, 70, 72, 72, 72, 72, 74, 74, 74, 74, 76, 76, 76, 76, 79, 79, 79, 79, 83, 83, 83, 83, 93, 93, 93, 93, 99, 99, 99, 99, 100, 100, 100, 100, 105, 105, 105, 105, 126, 126, 126, 126, 133, 133, 133, 133, 136, 136, 136, 136, 144, 144, 144, 144, 147, 147, 147, 147, 149, 149, 149, 149, 155, 155, 155, 155, 159, 159, 159, 159, 170, 170, 170, 170, 175, 175, 175, 175, 182, 182, 182, 182, 183, 183, 183, 183, 186, 186, 186, 186, 189, 189, 189, 189, 190, 190, 190, 190, 191, 191, 191, 191, 194, 194, 194, 194, 195, 195, 195, 195, 196, 196, 196, 196, 198, 198, 198, 198, 200, 200, 200, 200, 205, 205, 205, 205, 206, 206, 206, 206, 212, 212, 212, 212, 219, 219, 219, 219, 221, 221, 221, 221, 224, 224, 224, 224, 231, 231, 231, 231, 236, 236, 236, 236, 238, 238, 238, 238, 242, 242, 242, 242, 246, 246, 246, 246, 252, 252, 252, 252, 262, 262, 262, 262, 278, 278, 278, 278], "q = (1/2, 1/2, 1/2)": [47, 47, 47, 47, 49, 49, 49, 49, 53, 53, 53, 53, 57, 57, 57, 57, 61, 61, 61, 61, 63, 63, 63, 63, 65, 65, 65, 65, 67, 67, 67, 67, 69, 69, 69, 69, 74, 74, 74, 74, 75, 75, 75, 75, 77, 77, 77, 77, 77, 77, 77, 77, 82, 82, 82, 82, 88, 88, 88, 88, 90, 90, 90, 90, 97, 97, 97, 97, 99, 99, 99, 99, 111, 111, 111, 111, 113, 113, 113, 113, 130, 130, 130, 130, 132, 132, 132, 132, 146, 146, 146, 146, 147, 147, 147, 147, 148, 148, 148, 148, 151, 151, 151, 151, 162, 162, 162, 162, 170, 170, 170, 170, 175, 175, 175, 175, 182, 182, 182, 182, 184, 184, 184, 184, 187, 187, 187, 187, 188, 188, 188, 188, 189, 189, 189, 189, 192, 192, 192, 192, 194, 194, 194, 194, 195, 195, 195, 195, 195, 195, 195, 195, 199, 199, 199, 199, 200, 200, 200, 200, 205, 205, 205, 205, 206, 206, 206, 206, 212, 212, 212, 212, 219, 219, 219, 219, 222, 222, 222, 222, 224, 224, 224, 224, 230, 230, 230, 230, 236, 236, 236, 236, 239, 239, 239, 239, 242, 242, 242, 242, 246, 246, 246, 246, 252, 252, 252, 252, 262, 262, 262, 262, 278, 278, 278, 278], "q = (1/2, 1/2, 0)": [48, 48, 48, 48, 50, 50, 51, 51, 53, 53, 54, 54, 56, 56, 59, 59, 60, 60, 60, 60, 62, 62, 62, 62, 63, 63, 66, 66, 66, 66, 69, 69, 70, 70, 70, 70, 71, 71, 71, 71, 72, 72, 73, 73, 74, 74, 79, 79, 81, 81, 82, 82, 83, 83, 83, 83, 87, 87, 87, 87, 88, 88, 91, 91, 95, 95, 95, 95, 101, 101, 102, 102, 107, 107, 107, 107, 120, 120, 120, 120, 123, 123, 124, 124, 138, 138, 140, 140, 140, 140, 141, 141, 143, 143, 148, 148, 150, 150, 151, 151, 152, 152, 154, 154, 158, 158, 167, 167, 168, 168, 169, 169, 174, 174, 178, 178, 181, 181, 183, 183, 184, 184, 185, 185, 187, 187, 187, 187, 188, 188, 188, 188, 189, 189, 190, 190, 191, 191, 192, 192, 193, 193, 194, 194, 194, 194, 194, 194, 195, 195, 196, 196, 198, 198, 198, 198, 201, 201, 201, 201, 204, 204, 204, 204, 206, 206, 207, 207, 212, 212, 212, 212, 219, 219, 219, 219, 221, 221, 222, 222, 222, 222, 226, 226, 227, 227, 232, 232, 235, 235, 237, 237, 239, 239, 240, 240, 242, 242, 244, 244, 244, 244, 248, 248, 251, 251, 253, 253, 260, 260, 265, 265, 276, 276, 280, 280]}, "dispersion_cm-1": {"(ζ, 0, 0)": {"ζ = 0": [0, 0, 0, 27, 31, 32, 33, 42, 44, 48, 50, 50, 50, 50, 52, 53, 54, 54, "…", 260, 263, 263, 265, 270, 270, 275], "ζ = 1/4*": [15, 16, 32, 32, 36, 39, 41, 42, 45, 45, 50, 52, 53, 54, 55, "…", 262, 266, 269, 270, 274], "ζ = 1/2": [28, 28, 32, 32, 43, 43, 43, 43, 49, 49, 53, 53, 54, 54, 56, 56, 57, 57, 58, 58, 58, 58, 59, 59, 62, 62, 63, 63, 63, 63, 64, 64, "…", 251, 251, 259, 259, 261, 261, 267, 267, 272, 272]}, "(0, ζ, 0)": {"ζ = 0": [0, 0, 0, 27, 31, 32, 33, 42, 44, 48, 50, 50, 50, 50, 52, 53, 54, 54, "…", 260, 263, 263, 265, 270, 270, 275], "ζ = 1/4*": [21, 25, 41, 42, 45, 47, 47, 49, 50, 51, 52, 53, 54, 54, 56, "…", 264, 270, 274, 274, 278], "ζ = 1/2": [41, 41, 44, 44, 49, 49, 52, 52, 53, 53, 54, 54, 55, 55, 56, 56, 59, 59, 60, 60, 61, 61, 62, 62, 64, 64, 64, 64, 66, 66, "…", 252, 252, 260, 260, 265, 265, 276, 276, 280, 280]}, "(0, 0, ζ)": {"ζ = 0": [0, 0, 0, 27, 31, 32, 33, 42, 44, 48, 50, 50, 50, 50, 52, 53, 54, 54, "…", 260, 263, 263, 265, 270, 270, 275], "ζ = 1/4*": [8, 9, 19, 22, 26, 35, 39, 41, 44, 48, 48, 48, 50, 51, 52, "…", 263, 266, 269, 271, 275], "ζ = 1/2": [15, 15, 18, 18, 37, 37, 40, 40, 44, 44, 45, 45, 49, 49, 52, 52, 53, 53, 57, 57, 57, 57, 60, 60, 61, 61, 64, 64, 65, 65, "…", 252, 252, 257, 257, 262, 262, 268, 268, 273, 273]}}, "density_of_states": {"bin_width_cm-1": 20, "percent_of_modes": [0, 1, 9, 13, 10, 3, 4, 9, 5, 18, 9, 8, 7, 3]}, "mean_frequency_cm-1": 152, "mean_frequency_by_element_cm-1": {"Cu": 131, "As": 170, "Se": 156}, "debye_temperature_of_the_mean_frequency_K": 292, "widest_gap_cm-1": 0, "zero_point_energy_meV_per_atom": 28.4, "vibrational_free_energy_meV_per_atom": {"50 K": 28, "100 K": 23, "200 K": 1, "298 K": -31, "600 K": -175, "1000 K": -424}, "vibrational_entropy_J_per_K_mol_atoms": {"50 K": 4.7, "100 K": 13.4, "200 K": 27.2, "298 K": 36.4, "600 K": 53.4, "1000 K": 66.0}, "isochoric_heat_capacity_J_per_K_mol_atoms": {"50 K": 8.4, "100 K": 16.7, "200 K": 22.3, "298 K": 23.7, "600 K": 24.6, "1000 K": 24.8}, "isochoric_specific_heat_at_298_K_J_per_g_K": 0.326, "mean_on_site_force_constant_N_per_m": {"Cu": 76, "As": 151, "Se": 134}, "rms_displacement_along_one_axis_at_298_K_Å": null, "rms_displacement_along_one_axis_at_0_K_Å": null, "rms_displacement_by_axis_at_298_K_Å": null}, "structure": {"cell": {"a": 11.785, "b": 6.786, "c": 19.265}, "sites": [["Cu", "8d", 0.1674, 0.1843, 0.1396], ["Cu", "8d", 0.1684, 0.4759, 0.3056], ["Cu", "8d", 0.1699, 0.1426, 0.4714], ["As", "8d", 0.015, 0.0024, 0.684], ["As", "8d", 0.016, 0.3511, 0.8539], ["As", "8d", 0.0167, 0.3225, 0.5169], ["Se", "8d", 0.1656, 0.1434, 0.3471], ["Se", "8d", 0.1661, 0.4819, 0.6814], ["Se", "8d", 0.1665, 0.1874, 0.0152]], "relaxed_in": "r²SCAN", "starting_structure": "a measured one from the Crystallography Open Database"}, "ground_state": {"method": "r²SCAN", "program": "dft", "energy_above_hull_meV_per_atom": 0, "magnetic_order": "none"}, "notes_on_the_results": {"notes": ["The mode of 15 cm⁻¹ at q = (0, 0, 1/2) is within the calculation's noise of zero, and so might be imaginary.", "The zone's boundary is listed only where a wave doubles the cell. The softest mode there has 36% of its kinetic energy on Se, 33% on As and 30% on Cu, and moves the atoms mostly along b.", "The spectrum has no gap wider than 6 cm⁻¹.", "A mode at Γ or on the zone's boundary is too soft, beside the calculation's noise, to be sure of its frequency or that it's real, so the displacements are unsettled and may be far off, and the sums at 50 to 200 K are less sure than the rest.", "It's calculated as a metal, without LO–TO splitting, so if the real crystal has a gap, the top of each band of modes may be too low."]}, "run_times": {"this_property": ["r²SCAN single point, 250 runs: from 4.0 min (72 atoms, 48 k-points) to 36 min (144 atoms, 24 k-points) on 16 vCPUs, summing to 67 h.", "phonopy, phonon spectrum and thermal properties from given force constants (72 atoms): 6 s on 4 vCPUs (Intel Xeon).", "phonopy, phonon density of states from given force constants (72 atoms): 2 s on 4 vCPUs (Intel Xeon).", "phonopy, phonon dispersion from given force constants (72 atoms): 2 s on 4 vCPUs (Intel Xeon).", "Together these used 1072 vCPU-hours."]}}